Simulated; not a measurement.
{"formula": "Ta14NbIr", "space_group": "Cmmm", "property": "relaxed structure and formation energy", "method": {"name": "r²SCAN", "program": "dft", "known_error": "On alloys and other crystals with few anions or none in our tests, it missed measured formation enthalpies by 0.05 eV per atom and volumes by 1.5% on average. Its competing phases and elements may have used any of our builds. Put on one zero, their energies agreed within 0.13 meV per atom in nine of ten, but about one magnetic run in fifty ended in another state."}, "notes": ["A learned potential took the relaxation's first steps, and DFT finished it. No distortion of lower symmetry was looked for, except any that an order of spins or orbitals brings, so the crystal may be unstable against one.", "The values with spin–orbit coupling rest on a further run, with no atom moved. All the others leave it out.", "The hull is built from a list of measured and predicted phases of these elements, in the same method. Most of those were relaxed by a learned potential and then loosely by DFT, which in a few left the potential's cell as it was.", "In our tests the cohesive energies of 22 transition metals missed by 0.4 eV per atom on average, and a compound carries its elements' errors in proportion.", "The states at the Fermi level are averaged over about 0.1 eV.", "A label such as Ta1 counts that element's sites, in the structure's order.", "The formation energy is relative to bcc Ta, bcc Nb and fcc Ir.", "Our list of phases has no other structure of this formula, so none was compared."], "structure": {"cell": {"a": 6.558, "b": 9.298, "c": 9.279}, "sites": [["Ta", "2a", 0, 0, 0], ["Ta", "2b", 0.5, 0, 0], ["Ta", "4e", 0.25, 0.25, 0], ["Ta", "4f", 0.25, 0.25, 0.5], ["Ta", "8n", 0, 0.251, 0.2482], ["Ta", "8o", 0.2496, 0, 0.2559], ["Nb", "2c", 0.5, 0, 0.5], ["Ir", "2d", 0, 0, 0.5]], "relaxed_in": "r²SCAN", "before_relaxation": {"source": "a calculated one from the Alexandria database", "space_group": "Cmmm", "cell": {"a": 6.602, "b": 9.352, "c": 9.299}, "sites": [["Ta", "2a", 0, 0, 0], ["Ta", "2b", 0.5, 0, 0], ["Ta", "4e", 0.25, 0.25, 0], ["Ta", "4f", 0.25, 0.25, 0.5], ["Ta", "8n", 0, 0.251, 0.2488], ["Ta", "8o", 0.2496, 0, 0.2554], ["Nb", "2c", 0.5, 0, 0.5], ["Ir", "2d", 0, 0, 0.5]]}}, "values": {"formation_energy_eV_per_atom": -0.127, "energy_above_hull_meV_per_atom": 16, "cohesive_energy_eV_per_atom": 7.94, "band_gap_eV": 0.0, "states_at_fermi_level_per_eV_per_atom": 0.98, "unenhanced_sommerfeld_coefficient_mJ_per_K2_per_mol_of_atoms": 2.31, "density_g_per_cm3": 16.54, "volume_Å3_per_atom": 17.68, "magnetic_order": "none", "formation_energy_with_spin_orbit_eV_per_atom": -0.132, "band_gap_with_spin_orbit_eV": 0.0, "states_at_fermi_level_with_spin_orbit_per_eV_per_atom": 1.01, "dimensions_of_bonding": 3, "is_polar": false, "nearest_neighbours_Å": {"Ta–Ir": 2.79, "Ta–Nb": 2.8, "Ta–Ta": 2.83}, "neighbours": {"Ta1, Ta2 and Ta3": "14 Ta (8 at 2.83 to 2.89 and 6 at 3.27 to 3.32 Å)", "Ta4": "2 Ir at 2.84 Å, 2 Nb at 2.84 Å and 10 Ta (4 at 2.85, 4 at 3.25 and 2 at 3.28 Å)", "Ta5": "12 Ta (8 at 2.83 to 2.85 and 4 at 3.27 to 3.28 Å), 1 Nb at 3.29 Å and 1 Ir at 3.30 Å", "Ta6": "1 Ir at 2.79 Å, 1 Nb at 2.80 Å and 12 Ta (6 at 2.84 to 2.89 and 6 at 3.25 to 3.32 Å)", "Nb": "12 Ta (4 at 2.80, 4 at 2.84 and 4 at 3.29 Å) and 2 Ir at 3.28 Å", "Ir": "12 Ta (4 at 2.79, 4 at 2.84 and 4 at 3.30 Å) and 2 Nb at 3.28 Å"}, "lowest_mixture_of_other_formulas": [{"formula": "Ta", "space_group": "P-42_1m", "share_of_atoms": 0.646, "formation_energy_eV_per_atom": -0.01, "lies_below_the_elements_reference": true, "structure_is_from": "the Materials Project"}, {"formula": "Ta3Ir", "space_group": "Pm-3n", "share_of_atoms": 0.25, "formation_energy_eV_per_atom": -0.542, "structure_is_by_analogy": true}, {"formula": "Ta2Nb3", "space_group": "C2/m", "share_of_atoms": 0.104, "formation_energy_eV_per_atom": -0.005, "structure_is_by_analogy": true}], "energy_above_that_mixture_meV_per_atom": 16}, "notes_on_the_results": {"notes": ["The relaxed crystal is itself among the listed phases, one from Alexandria.", "No lower state came from starting with parallel or opposed spins."]}, "run_times": {"relaxation_and_ground_state": ["The learned potential PET-MAD, first guess at the structure, which DFT may not use (16 atoms): 9 s on 4 vCPUs (AMD EPYC).", "r²SCAN single point, 2 runs (16 atoms): 12 s (108 k-points, light settings) and 20 s (32 k-points, spin-polarised) on 4 vCPUs (AMD EPYC).", "r²SCAN single point, 12 runs (16 atoms): from 10 s (108 k-points, spin-polarised, light settings) to 25 s (800 k-points) on 16 vCPUs (AMD EPYC), summing to 2.6 min.", "r²SCAN relaxation, 2 runs (16 atoms): 20 s (144 k-points, 6 steps) and 45 s (800 k-points, 4 steps) on 16 vCPUs (AMD EPYC).", "r²SCAN single point with band energies (16 atoms, 144 k-points, bands at 140 k-points): 18 s on 16 vCPUs (AMD EPYC).", "r²SCAN single point with density of states (16 atoms, 108 k-points, 864-point k-mesh for the density of states): 22 s on 16 vCPUs (AMD EPYC).", "r²SCAN+SOC single point with density of states (16 atoms, 108 k-points, 864-point k-mesh for the density of states): 52 s on 16 vCPUs (AMD EPYC).", "Together these used 86 vCPU-minutes."]}}